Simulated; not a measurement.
{"series": "Ions by the loss of Br from MoCpₙBr, in the gas", "what_changes": "the number of Cp ligands, n", "about": "These values are gathered from the members' own records, and the series may have further members that aren't given here. A pair of members is compared in the methods that have both. The methods disagree on it if two put it in opposite orders, each by more than any stated margin, and it's otherwise too close to tell if one is within that margin. Signs are counted likewise. A percentage is null where the mean size is within the margin. Agreement between methods doesn't show that they're right.", "quantities": [{"quantity": "the threshold at 0 K of dissociative attachment, with the electron on what is lost, in eV", "methods_and_checks": ["A threshold is the least energy that an electron has to bring for the parts at rest, with no barrier or resonance calculated, and a negative one means that the step gives out energy. Single points in PySCF, in a triple-zeta basis with diffuse functions (quadruple zeta for CCSD(T)), on ωB97X-D3(BJ) structures, with a shared spin–orbit shift and, unless the value is vertical, zero-point energy. A member may never have been made. Each ion has the lowest form that any start reached. Other isomers weren't searched for, and may lie lower. Thresholds of attachment aren't checked against measurements."], "members": [{"member": "e⁻ + MoBr → Mo + Br⁻", "ωB97M-V": -0.02, "PBE0-D3(BJ)": -0.06, "r²SCAN-D4": -0.11, "B2GP-PLYP-D3(BJ)": 0.08, "CCSD(T)": -0.1}, {"member": "e⁻ + MoCpBr → MoCp + Br⁻", "ωB97M-V": 1.38, "PBE0-D3(BJ)": 1.42, "r²SCAN-D4": 1.35, "B2GP-PLYP-D3(BJ)": 1.68, "CCSD(T)": 1.53}, {"member": "e⁻ + MoCp2Br → MoCp2 + Br⁻", "ωB97M-V": -0.36, "PBE0-D3(BJ)": -0.32, "r²SCAN-D4": -0.3, "B2GP-PLYP-D3(BJ)": -0.08}], "agreement": {"margin": 0.05, "all methods": {"on_each_member's_sign": {"agree": 2, "disagree": 1}, "on_each_pair's_order": {"agree": 3, "disagree": 0}}, "PBE0-D3(BJ) against ωB97M-V": {"on_each_member's_sign": {"agree": 2, "disagree": 0, "too_close_to_tell": 1}, "on_each_pair's_order": {"agree": 3, "disagree": 0}, "mean_difference": 0.0133, "mean_absolute_difference_as_percent_of_the_mean_size": 6.8, "mean_absolute_difference_in_changes_between_members_as_percent_of_their_mean_size": 4.6}, "r²SCAN-D4 against ωB97M-V": {"on_each_member's_sign": {"agree": 2, "disagree": 0, "too_close_to_tell": 1}, "on_each_pair's_order": {"agree": 3, "disagree": 0}, "mean_difference": -0.02, "mean_absolute_difference_as_percent_of_the_mean_size": 10.2, "mean_absolute_difference_in_changes_between_members_as_percent_of_their_mean_size": 8.6}, "B2GP-PLYP-D3(BJ) against ωB97M-V": {"on_each_member's_sign": {"agree": 2, "disagree": 0, "too_close_to_tell": 1}, "on_each_pair's_order": {"agree": 3, "disagree": 0}, "mean_difference": 0.227, "mean_absolute_difference_as_percent_of_the_mean_size": 38.6, "mean_absolute_difference_in_changes_between_members_as_percent_of_their_mean_size": 11.5}, "CCSD(T) against ωB97M-V": {"on_each_member's_sign": {"agree": 1, "disagree": 0, "too_close_to_tell": 1}, "on_each_pair's_order": {"agree": 1, "disagree": 0}, "mean_difference": 0.035, "mean_absolute_difference_as_percent_of_the_mean_size": 16.4, "mean_absolute_difference_in_changes_between_members_as_percent_of_their_mean_size": 16.4}}}, {"quantity": "the threshold at 0 K of dissociative ionisation, in eV", "methods_and_checks": ["A threshold is the least energy that an electron has to bring for the parts at rest, with no barrier or resonance calculated, and a negative one means that the step gives out energy. Single points in PySCF, in a triple-zeta basis with diffuse functions (quadruple zeta for CCSD(T)), on ωB97X-D3(BJ) structures, with a shared spin–orbit shift and, unless the value is vertical, zero-point energy. A member may never have been made. Each ion has the lowest form that any start reached. Other isomers weren't searched for, and may lie lower. The check that follows covers only the members that are marked as within it. On 16 measured thresholds of dissociative ionisation (of halomethanes, three hydrides and three carbonyls), ωB97M-V is off by a mean of 0.25 eV (2.1%), which passes the limit of 3% that was set beforehand, as do its trends."], "members": [{"member": "e⁻ + MoBr → Mo⁺ + Br + 2 e⁻", "note": "The spin–orbit shift, which is only rough for a transition metal's ions, is 0.15 eV for this value.", "ωB97M-V": 10.12, "PBE0-D3(BJ)": 10.4, "r²SCAN-D4": 10.69, "B2GP-PLYP-D3(BJ)": 10.29, "CCSD(T)": 10.24}, {"member": "e⁻ + MoCpBr → MoCp⁺ + Br + 2 e⁻", "ωB97M-V": 10.36, "PBE0-D3(BJ)": 10.47, "r²SCAN-D4": 10.6, "B2GP-PLYP-D3(BJ)": 10.54, "CCSD(T)": 10.56}, {"member": "e⁻ + MoCp2Br → MoCp2⁺ + Br + 2 e⁻", "ωB97M-V": 8.74, "PBE0-D3(BJ)": 8.75, "r²SCAN-D4": 8.87, "B2GP-PLYP-D3(BJ)": 9.05}], "agreement": {"margin": 0.05, "all methods": {"on_each_member's_sign": {"agree": 3, "disagree": 0}, "on_each_pair's_order": {"agree": 2, "disagree": 1}}, "PBE0-D3(BJ) against ωB97M-V": {"on_each_member's_sign": {"agree": 3, "disagree": 0}, "on_each_pair's_order": {"agree": 3, "disagree": 0}, "mean_difference": 0.133, "mean_absolute_difference_as_percent_of_the_mean_size": 1.4, "mean_absolute_difference_in_changes_between_members_as_percent_of_their_mean_size": 16.7}, "r²SCAN-D4 against ωB97M-V": {"on_each_member's_sign": {"agree": 3, "disagree": 0}, "on_each_pair's_order": {"agree": 2, "disagree": 1}, "mean_difference": 0.313, "mean_absolute_difference_as_percent_of_the_mean_size": 3.2, "mean_absolute_difference_in_changes_between_members_as_percent_of_their_mean_size": 27.2}, "B2GP-PLYP-D3(BJ) against ωB97M-V": {"on_each_member's_sign": {"agree": 3, "disagree": 0}, "on_each_pair's_order": {"agree": 3, "disagree": 0}, "mean_difference": 0.22, "mean_absolute_difference_as_percent_of_the_mean_size": 2.3, "mean_absolute_difference_in_changes_between_members_as_percent_of_their_mean_size": 8.6}, "CCSD(T) against ωB97M-V": {"on_each_member's_sign": {"agree": 2, "disagree": 0}, "on_each_pair's_order": {"agree": 1, "disagree": 0}, "mean_difference": 0.16, "mean_absolute_difference_as_percent_of_the_mean_size": 1.6, "mean_absolute_difference_in_changes_between_members_as_percent_of_their_mean_size": 33.3}}}, {"quantity": "the threshold at 0 K of dissociative attachment, with the electron on what remains, in eV", "methods_and_checks": ["A threshold is the least energy that an electron has to bring for the parts at rest, with no barrier or resonance calculated, and a negative one means that the step gives out energy. Single points in PySCF, in a triple-zeta basis with diffuse functions (quadruple zeta for CCSD(T)), on ωB97X-D3(BJ) structures, with a shared spin–orbit shift and, unless the value is vertical, zero-point energy. A member may never have been made. Each ion has the lowest form that any start reached. Other isomers weren't searched for, and may lie lower. Thresholds of attachment aren't checked against measurements."], "members": [{"member": "e⁻ + MoBr → Mo⁻ + Br", "note": "The spin–orbit shift, which is only rough for a transition metal's ions, is 0.15 eV for this value.", "ωB97M-V": 2.59, "PBE0-D3(BJ)": 2.85, "r²SCAN-D4": 2.89, "B2GP-PLYP-D3(BJ)": 2.75, "CCSD(T)": 2.46}, {"member": "e⁻ + MoCpBr → MoCp⁻ + Br", "ωB97M-V": 3.67, "PBE0-D3(BJ)": 3.71, "r²SCAN-D4": 3.61, "B2GP-PLYP-D3(BJ)": 3.97, "CCSD(T)": 3.67}, {"member": "e⁻ + MoCp2Br → MoCp2⁻ + Br", "ωB97M-V": 2.42, "PBE0-D3(BJ)": 2.45, "r²SCAN-D4": 2.52, "B2GP-PLYP-D3(BJ)": 2.39}], "agreement": {"margin": 0.05, "all methods": {"on_each_member's_sign": {"agree": 3, "disagree": 0}, "on_each_pair's_order": {"agree": 3, "disagree": 0}}, "PBE0-D3(BJ) against ωB97M-V": {"on_each_member's_sign": {"agree": 3, "disagree": 0}, "on_each_pair's_order": {"agree": 3, "disagree": 0}, "mean_difference": 0.11, "mean_absolute_difference_as_percent_of_the_mean_size": 3.8, "mean_absolute_difference_in_changes_between_members_as_percent_of_their_mean_size": 18.4}, "r²SCAN-D4 against ωB97M-V": {"on_each_member's_sign": {"agree": 3, "disagree": 0}, "on_each_pair's_order": {"agree": 3, "disagree": 0}, "mean_difference": 0.113, "mean_absolute_difference_as_percent_of_the_mean_size": 5.3, "mean_absolute_difference_in_changes_between_members_as_percent_of_their_mean_size": 28.8}, "B2GP-PLYP-D3(BJ) against ωB97M-V": {"on_each_member's_sign": {"agree": 3, "disagree": 0}, "on_each_pair's_order": {"agree": 3, "disagree": 0}, "mean_difference": 0.143, "mean_absolute_difference_as_percent_of_the_mean_size": 5.6, "mean_absolute_difference_in_changes_between_members_as_percent_of_their_mean_size": 26.4}, "CCSD(T) against ωB97M-V": {"on_each_member's_sign": {"agree": 2, "disagree": 0}, "on_each_pair's_order": {"agree": 1, "disagree": 0}, "mean_difference": -0.065, "mean_absolute_difference_as_percent_of_the_mean_size": 2.1, "mean_absolute_difference_in_changes_between_members_as_percent_of_their_mean_size": 12.0}}}]}